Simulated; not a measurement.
{"formula": "VFe6Rh", "space_group": "P4/mmm", "property": "orbital make-up of the electronic states", "method": {"name": "r²SCAN, with Löwdin's projections of the states", "program": "our DFT code", "known_error": "In our tests on 61 crystals, our DFT code and VASP agreed within 0.05 eV on a centre and 1 point on a share nine times in ten, but another choice of orbitals often changes a share by 10 to 60% of itself, and typically moves a centre by 0.1 eV, or by 0.3 for an early metal's d and 0.7 for a metal's p."}, "notes": ["Our DFT code projects the states on free atoms' orbitals, made orthogonal by Löwdin's method, and our own script averages over energy, so counts and shares are approximate.", "A shell's centre is the mean energy of the middle 80% of its filled states, over all its element's atoms, and its marks are the means around their 10% and 90% points. Its count includes its share of the bonds, so a formally empty shell has one too.", "Energies are from the Fermi level, and states are counted down to −12 eV, or −17 for V 3d. A shell may have gaps between its marks, so its centre is a mean and needn't be a level. Weight in a distant band can pull a mark far out, and the centre too.", "Densities of states are of both spins, and are converged to about 5%, except beside narrow peaks and in dips. Those at the Fermi level are averaged over about 0.1 eV, so beside a steep edge they take in its tail.", "The rest of the states lies in shells that aren't named, such as most elements' outer s, or in no orbital, as between the atoms. Most metals' empty p shells aren't projected on, so their neighbours' counts and shares take in part of that weight.", "The remaining notes are on the crystal's structure and ground state.", "r²SCAN puts the magnetic metals Cr, Fe and Co too low in energy beside many of their compounds, so one that has been made can seem unstable, most of all where that element is among its competing phases.", "r²SCAN can give a metal moments that are too large, or that the real one lacks, and can choose the wrong order."], "caution": "The crystal's structure or ground state is in some doubt; see the notes after the results.", "structure": {"cell": {"a": 4.102, "c": 5.877}, "sites": [["V", "1a", 0, 0, 0], ["Fe", "1b", 0, 0, 0.5], ["Fe", "1c", 0.5, 0.5, 0], ["Fe", "4i", 0, 0.5, 0.2473], ["Rh", "1d", 0.5, 0.5, 0.5]], "relaxed_in": "r²SCAN", "starting_structure": "a calculated one from the Open Quantum Materials Database"}, "values": {"filled_shells": {"V 3d": {"electrons_per_atom": 3.9, "centre_eV": -2.57, "lower_mark_eV": -4.4, "upper_mark_eV": -0.9}, "Fe 3d": {"electrons_per_atom": 6.7, "centre_eV": -2.75, "lower_mark_eV": -4.7, "upper_mark_eV": -0.9}, "Rh 4d": {"electrons_per_atom": 8.4, "centre_eV": -3.33, "lower_mark_eV": -5.3, "upper_mark_eV": -1.3}}, "states_at_the_fermi_level_per_eV_per_atom": 0.4, "mean_states_per_eV_per_atom_in_ranges_from_the_fermi_level": {"−1.5 to 0 eV": 1.01, "−0.3 to 0 eV": 0.39, "0 to 0.3 eV": 0.44, "0 to 1.5 eV": 0.85}, "shares_at_the_fermi_level_percent": {"Fe 3d": 53, "V 3d": 16, "Rh 4d": 9, "the rest": 23}, "states_at_the_fermi_level_per_eV_per_atom_of_its_element": {"V 3d": 0.51, "Fe 3d": 0.28, "Rh 4d": 0.27}}, "ground_state": {"method": "r²SCAN", "program": "our DFT code", "energy_above_hull_meV_per_atom": 23, "magnetic_order": "ferrimagnetic"}, "notes_on_the_results": {"notes": ["Within 1.5 eV of the Fermi level the density of states, per eV and atom and averaged over about 0.1 eV, is highest (1.49) at −1.00 eV. Within 1.5 eV of the Fermi level it is lowest (0.38) at +0.30 eV.", "The remaining notes are on the crystal's structure and ground state.", "The ground state leaves out spin–orbit coupling, which is strong on Rh, and can change or remove the moments, and with them the order and any gap."]}, "run_times": {"this_property": ["Our DFT code, r²SCAN single point with density of states (8 atoms, 486 k-points, 2,816-point k-mesh for the density of states, spin-polarised): 33 s on 16 vCPUs (AMD EPYC)."]}}